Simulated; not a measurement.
{"formula": "Ba6Te5Se", "space_group": "C2/m", "property": "lattice thermal conductivity", "of": {"temperature_K": 600}, "method": {"name": "the phonons' Boltzmann equation with three-phonon, four-phonon and isotope scattering, and wave-like tunnelling between branches, on forces from r²SCAN+rVV10", "program": "The DFT code, phono3py 4.13 and FourPhonon 1.3, with our own scripts for the force constants", "known_error": "In our test of r²SCAN near 300 K on 44 crystals that are bonded in three dimensions, it lay typically 13% above single crystals' measured values and 50% above polycrystals', and one in ten was off by a factor of 2."}, "notes": ["Te and Se are ordered here on sites with like surroundings, over which a real sample may mix them at random. The conductivity is the ordered model's. Scattering by disorder is left out, so the disordered alloy's may be several times lower, above all where it mixes unlike masses.", "The conductivity is a mean over directions, for the perfect lattice as it is at 0 K, whether or not that survives to this temperature.", "The force constants were fitted to the forces in 118 randomly displaced supercells, with Born charges found by perturbation theory with r²SCAN.", "The strongest bonds set the cubic forces' share, which says little of a loosely held atom.", "The carriers' medians are weighted by the heat that each mode carries, and that of the free path needn't be the product of the other two. These medians follow whichever modes still carry the heat, so more scattering can raise them.", "Branches are counted from the lowest at each wavevector.", "The phonons' mesh has 810 wavevectors, and a listed mode's share of the heat is that of all its equivalent wavevectors together. The modes nearest Γ also stand for the longer waves that the mesh misses, so their shares, and those of the lowest frequencies, depend on the mesh. The four-phonon rates are sampled at random, so the lifetime and share of a mode that is scattered mostly that way can be far off.", "Tunnelling between branches is in the conductivity, and is left out of the shares of the heat and of the medians.", "This cell is nearly made up of copies of a smaller one, whose branches it folds together, so tunnelling's share isn't settled. In our test, on structures that a learned potential relaxed and with its forces, practically pure MgO, Si and AlN in cells of 16 to 64 atoms got 11 to 25% less conductivity than in their own cells, and up to 22% of it counted as tunnelling, against under 1%.", "An element's sites are numbered in the order in which the structure lists them.", "Wavevectors q are in the reciprocal axes of the conventional cell. After ≡ comes the shortest equivalent one.", "The values leave out spin–orbit coupling.", "The remaining notes are on the crystal's structure and ground state.", "The gap in r²SCAN+rVV10 is typically 20 to 30% too narrow, by our tests.", "With spin–orbit coupling a gap in r²SCAN+rVV10 is usually too narrow, so it needn't be nearer the real one than the gap without."], "structure": {"cell": {"a": 8.513, "b": 14.741, "c": 8.51, "beta": 109.49}, "sites": [["Ba", "4i", 0.2583, 0, 0.745], ["Ba", "8j", 0.2434, 0.3381, 0.7448], ["Te", "2a", 0, 0, 0], ["Te", "4g", 0, 0.3308, 0], ["Te", "4h", 0, 0.1664, 0.5], ["Se", "2d", 0, 0.5, 0.5]], "relaxed_in": "r²SCAN+rVV10", "starting_structure": "a calculated one from the Alexandria database"}, "values": {"conductivity_W_per_m_K": 2.3, "conductivity_by_axis_W_per_m_K": {"a": 2.4, "b": 2.2, "c": 2.4}, "principal_conductivities_W_per_m_K": [2.2, 2.2, 2.4], "isotopically_pure_conductivity_W_per_m_K": 2.3, "conductivity_in_100_nm_grains_W_per_m_K": 1.8, "conductivity_by_axis_within_one_100_nm_grain_W_per_m_K": {"a": 1.9, "b": 1.7, "c": 1.9}, "frequency_below_which_heat_is_carried_in_100_nm_grains_cm-1": {"50%": 46, "90%": 80}, "percent_of_heat_by_the_lowest_three_branches_in_100_nm_grains": 51, "lattice_thermal_diffusivity_mm2_per_s": 2.3, "isochoric_heat_capacity_MJ_per_m3_K": 0.98, "heat_carriers": {"median_free_path_nm": 15, "median_speed_km_per_s": 1.6, "median_lifetime_ps": 8.3, "percent_of_heat_capacity_that_carries_half_the_heat": 4.3}, "frequency_below_which_heat_is_carried_cm-1": {"50%": 41, "90%": 77}, "percent_of_heat_by_frequency_cm-1": {"0 to 10": 4, "10 to 20": 14, "20 to 30": 15, "30 to 40": 15, "40 to 50": 17, "50 to 60": 12, "60 to 70": 8, "70 to 80": 7, "80 to 90": 3, "over 90": 4}, "percent_of_heat_by_branch": {"1": 28, "2": 17, "3": 15, "4": 4, "5": 5, "6": 4, "7 to 36": 28}, "modes_that_carry_the_most_heat": [{"branch": 1, "at": "q = (0, 1/5, 0)", "equivalent_wavevectors": 2, "frequency_cm-1": 7, "speed_km_per_s": 1.6, "lifetime_ps": 360, "percent_of_heat": 1.7}, {"branch": 3, "at": "q = (1/9, 0, 0)", "equivalent_wavevectors": 2, "frequency_cm-1": 14, "speed_km_per_s": 3.1, "lifetime_ps": 71, "percent_of_heat": 1.3}, {"branch": 3, "at": "q = (0, 0, 1/9)", "equivalent_wavevectors": 2, "frequency_cm-1": 14, "speed_km_per_s": 3.1, "lifetime_ps": 68, "percent_of_heat": 1.2}, {"branch": 1, "at": "q = (1/9, 1/5, 0)", "equivalent_wavevectors": 4, "frequency_cm-1": 10, "speed_km_per_s": 1.7, "lifetime_ps": 140, "percent_of_heat": 1.2}, {"branch": 1, "at": "q = (1/9, 0, −1/9)", "equivalent_wavevectors": 2, "frequency_cm-1": 8, "speed_km_per_s": 1.5, "lifetime_ps": 270, "percent_of_heat": 1.2}, {"branch": 2, "at": "q = (1/9, 0, −1/9)", "equivalent_wavevectors": 2, "frequency_cm-1": 8, "speed_km_per_s": 1.5, "lifetime_ps": 270, "percent_of_heat": 1.2}, {"branch": 1, "at": "q = (0, 1/5, 1/9)", "equivalent_wavevectors": 4, "frequency_cm-1": 10, "speed_km_per_s": 1.6, "lifetime_ps": 130, "percent_of_heat": 1.2}, {"branch": 1, "at": "q = (1/9, 1/5, 1/9)", "equivalent_wavevectors": 4, "frequency_cm-1": 13, "speed_km_per_s": 1.5, "lifetime_ps": 130, "percent_of_heat": 0.7}], "heat_capacity_weighted_anharmonic_linewidth_percent_of_frequency": 2.7, "that_linewidth_without_four_phonon_scattering_percent": 1.2, "cubic_forces_at_classical_thermal_displacements_percent_of_harmonic": 28, "four_phonon_percent_of_heat_carrying_phonons_scattering": 21, "tunnelling_percent_of_conductivity": null}, "ground_state": {"method": "r²SCAN+rVV10", "program": "dft", "energy_above_hull_meV_per_atom": 9, "magnetic_order": "none"}, "notes_on_the_results": {"notes": ["The direction of the lowest principal value lies along b.", "The conductivity would be 40% higher without four-phonon scattering, and 1% lower in the relaxation-time approximation.", "Our own correction for the longest sound waves, which phono3py's mesh samples poorly, gives 5% of the conductivity.", "The grains' walls are taken to scatter every phonon. The conductivity in grains includes 0.30 W/(m K) of tunnelling, which was calculated again with the walls' scattering added to the modes' widths. The values by axis within one grain include tunnelling.", "Tunnelling isn't calculated again for the mean values without four-phonon scattering and with one isotope of each element, but is held at 0.30 W/(m K).", "By the fitted force constants, the lowest optical mode at Γ is 57 cm⁻¹, with 55% of its kinetic energy on Ba (48% on Ba2) and 45% on Te (23% on Te2 and 22% on Te3); and the lowest mode of the waves that double the cell, at the zone-boundary point q = (1, 0, 0) ≡ (0, 1, 0), is 34 cm⁻¹, with 50% of its kinetic energy on Ba (50% on Ba2) and 50% on Te (25% on Te2 and 25% on Te3). Under 40 cm⁻¹ the fit can be off by tens of cm⁻¹, and can hide a weak instability. A mode can be low because its atoms are heavy, so these shares needn't show which atom is held most loosely.", "A separate calculation of its harmonic spectrum, by frozen waves, found no imaginary mode at its own wavevectors."]}, "run_times": {"this_property": ["Drawing of randomly displaced supercells: 2 s on 4 vCPUs (AMD EPYC).", "r²SCAN+rVV10 single point, 122 runs: from 7 s (36 atoms, 4 k-points) to 53 s (60 atoms, 12 k-points) on 16 vCPUs, summing to 34 min.", "r²SCAN DFPT permittivity and Born charges with their ground state (12 atoms, 36 k-points, further k-points of its own for the field's response): 55 s on 16 vCPUs (AMD EPYC).", "phono3py and FourPhonon, phonon Boltzmann transport with three-phonon scattering and randomly sampled four-phonon processes, after a fit of force constants to given forces (12 atoms, 810 three-phonon q-points): 8.4 min on 16 vCPUs (AMD EPYC).", "Together these used 12 vCPU-hours."]}}